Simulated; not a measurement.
{"formula": "Ba2ZnBi2", "space_group": "Ibam", "property": "Seebeck coefficient against doping and temperature", "of": {"carriers": "electrons"}, "method": {"name": "Boltzmann equation at a constant relaxation time, on HSE06's bands with spin–orbit coupling, as our own script fitted them to its levels and r²SCAN's", "program": "The DFT code and BoltzTraP2 26.3.1", "known_error": "In our tests on five undoped semimetals at 300 K, it had the wrong sign in two, and missed the measured coefficients by 8 to 79 μV/K, while it gave another, Fe₂VAl, a false gap of about 1 eV. In later tests with the DFT code on ScAs and WSi₂, whose bands overlap by over 1 eV, it had the right signs, and missed their small coefficients by up to 7 μV/K. Our only test on a doped crystal whose bands overlap by over 0.1 eV in r²SCAN was Cu₃SbSe₄, which is really a semiconductor, and there it missed measured coefficients by up to 370 μV/K."}, "notes": ["BoltzTraP2 interpolated the bands from 310 k-points that symmetry leaves distinct, and misses further points near the edges by about 1 meV.", "Each mass is that of one parabolic band with as many electrons and the same conductivity or Seebeck coefficient. Those are of the electrons alone, and count the undoped crystal's own among them.", "The values without an axis are for grains of all orientations side by side.", "While one sign of carrier conducts, the coefficient depends on how the relaxation time changes with energy, and not on its length. The second set of values has scattering in proportion to the density of states, which in doped crystals missed measurements by more, nearly always falling short, and sometimes had the wrong sign. Among undoped semimetals it had the measured sign in CoSi, NbP, NbAs, TaAs and ScAs, but on r²SCAN's bands not in Fe₂VAl.", "Doping only moves the Fermi level in the static crystal's bands, which is crude at 10²¹ per cm³. Phonon drag and polarons are left out, and whether the crystal can be so doped or so heated isn't calculated.", "The remaining notes are on the crystal's structure and ground state.", "Without spin–orbit coupling, the gap in r²SCAN+rVV10 of a compound of Pb, Bi or Po can be far wider than the real one, as it is in PbTe and Bi₂Te₃.", "With spin–orbit coupling a gap in r²SCAN+rVV10 is usually too narrow, so it needn't be nearer the real one than the gap without."], "caution": "Some of these results are doubtful; see the notes after them.", "structure": {"cell": {"a": 7.299, "b": 14.372, "c": 7.096}, "sites": [["Ba", "8j", 0.207, 0.3647, 0], ["Zn", "4a", 0, 0, 0.25], ["Bi", "8j", 0.2088, 0.1129, 0]], "relaxed_in": "r²SCAN+rVV10", "starting_structure": "a measured one from the Crystallography Open Database"}, "values": {"net_doping_per_cm3": [1e+18, 1e+19, 1e+20, 1e+21], "seebeck_coefficient_microvolt_per_K": {"300 K": [21, 14, -52, -33], "600 K": [26, 19, -50, -65], "900 K": [26, 20, -34, -92]}, "seebeck_coefficient_with_scattering_by_density_of_states_microvolt_per_K": {"300 K": [75, 72, -2, 15], "600 K": [64, 63, 32, 3], "900 K": [55, 54, 41, -11]}, "seebeck_coefficient_by_axis_microvolt_per_K": {"a": {"300 K": [57, 51, -38, -47], "600 K": [67, 61, -17, -90], "900 K": [65, 60, 0, -120]}, "b": {"300 K": [-19, -26, -67, -20], "600 K": [-28, -35, -80, -41], "900 K": [-35, -39, -75, -63]}, "c": {"300 K": [48, 43, -28, -39], "600 K": [61, 54, -22, -77], "900 K": [62, 57, -5, -105]}}, "conductivity_over_relaxation_time_1e18_per_ohm_m_s": {"300 K": [4.6, 4.5, 5.2, 35], "600 K": [6.9, 6.8, 7.2, 34], "900 K": [10, 9.9, 9.9, 33]}, "conductivity_over_relaxation_time_by_axis_1e18_per_ohm_m_s": {"a": {"300 K": [3.5, 3.3, 3.1, 25], "600 K": [5.6, 5.5, 4.9, 26], "900 K": [8.5, 8.4, 7.7, 26]}, "b": {"300 K": [6.0, 6.1, 8.9, 47], "600 K": [8.6, 8.7, 11, 44], "900 K": [11, 12, 13, 41]}, "c": {"300 K": [4.2, 4.1, 3.7, 34], "600 K": [6.6, 6.4, 5.9, 32], "900 K": [9.9, 9.8, 9.1, 31]}}, "undoped_seebeck_coefficient_microvolt_per_K": {"300 K": 22, "600 K": 27, "900 K": 26}, "undoped_seebeck_coefficient_with_scattering_by_density_of_states_microvolt_per_K": {"300 K": 75, "600 K": 64, "900 K": 55}, "undoped_seebeck_coefficient_by_axis_microvolt_per_K": {"a": {"300 K": 57, "600 K": 68, "900 K": 65}, "b": {"300 K": -18, "600 K": -27, "900 K": -34}, "c": {"300 K": 48, "600 K": 61, "900 K": 62}}, "undoped_conductivity_over_relaxation_time_1e18_per_ohm_m_s": {"300 K": 4.6, "600 K": 6.9, "900 K": 10}, "undoped_conductivity_over_relaxation_time_by_axis_1e18_per_ohm_m_s": {"a": {"300 K": 3.5, "600 K": 5.6, "900 K": 8.5}, "b": {"300 K": 6.0, "600 K": 8.6, "900 K": 11}, "c": {"300 K": 4.3, "600 K": 6.6, "900 K": 9.9}}, "undoped_carriers_of_each_sign_per_cm3": {"300 K": 3.5e+19, "600 K": 5.8e+19, "900 K": 9.1e+19}, "fermi_level_above_the_conduction_band_bottom_eV": {"300 K": [0.03, 0.04, 0.09, 0.38], "600 K": [0.02, 0.03, 0.08, 0.36], "900 K": [0.01, 0.01, 0.06, 0.34]}, "conductivity_mass_in_electron_masses": {"300 K": [0.7, 0.7, 0.73, 0.8], "600 K": [0.73, 0.73, 0.74, 0.83], "900 K": [0.75, 0.75, 0.76, 0.87]}, "seebeck_mass_in_electron_masses": {"300 K": [0.82, 0.83, 0.89, 1.1], "600 K": [0.89, 0.9, 0.91, 1.1], "900 K": [0.95, 0.95, 0.96, 1.1]}, "highest_power_factor_over_relaxation_time_1e10_W_per_m_K2_s": {"300 K": 4.0, "600 K": 14, "900 K": 28}, "doping_at_that_power_factor_per_cm3": {"300 K": 3e+20, "600 K": 1e+21, "900 K": 1e+21}, "seebeck_coefficient_at_that_power_factor_microvolt_per_K": {"300 K": -60, "600 K": -65, "900 K": -92}, "with_a_coefficient_of_at_least_100_microvolt_per_K": {"highest_power_factor_over_relaxation_time_1e10_W_per_m_K2_s": {"900 K": 26}, "doping_at_that_power_factor_per_cm3": {"900 K": 7e+20}, "seebeck_coefficient_at_that_power_factor_microvolt_per_K": {"900 K": -100}}, "overlap_of_these_bands_eV": 0.15}, "ground_state": {"method": "r²SCAN+rVV10", "program": "dft", "energy_above_hull_meV_per_atom": 0, "magnetic_order": "none"}, "notes_on_the_results": {"notes": ["The bands are r²SCAN's, corrected by a fit to HSE06's own levels at 48 k-points. Near the edges the fit misses a point that is left out of it by about 9 meV, on average.", "The bands have an overlap of 0.15 eV, against an overlap of 0.16 eV in r²SCAN with spin–orbit coupling. A narrow gap or an overlap can change much with the method, and these results with it.", "Within 0.3 eV of their bottom, the conduction bands have minima at the zone-boundary point k = (0, 1, 0) (one valley). Here k is in the reciprocal axes of the conventional cell. Valleys with a barrier of under 15 meV between them count as one.", "The undoped crystal's own electrons and holes change the coefficient by 10 μV/K or more up to 10²⁰ per cm³ at 300 K, up to 10²⁰ at 600 K and up to 10²⁰ at 900 K, and the second set's often at heavier doping and lower temperature too. Those values, of which some even have their sign reversed, hang on the overlap, and on giving electrons and holes the same relaxation time.", "The undoped values hang on the overlap, and the coefficient above all on the assumption that electrons and holes have the same relaxation time.", "The highest power factor is sought among the dopings of 10¹⁷ to 10²¹ per cm³ that give the coefficient the carriers' own sign, and leave the Fermi level within 0.5 eV of the overlap. At 600 and 900 K it is still rising at one of those limits. At 300, 600 and 900 K its coefficient is under 100 μV/K in size, so the carriers' own conduction of heat would leave a poor thermoelectric."]}, "run_times": {"this_property": ["r²SCAN single point, 2 runs (10 atoms): 9 s (32 k-points) and 12 s (120 k-points) on 4 vCPUs (AMD EPYC).", "r²SCAN single point with band energies (10 atoms, 72 k-points, bands at 80 k-points): 10 s on 16 vCPUs (AMD EPYC).", "r²SCAN single point with band energies (10 atoms, 72 k-points, bands at 22 k-points): 17 s on 4 vCPUs (AMD EPYC).", "r²SCAN+SOC single point with band energies, 10 runs (10 atoms, 48 k-points): from 13 s (bands at 8 k-points) to 46 s (bands at 84 k-points) on 16 vCPUs (AMD EPYC), summing to 4.6 min.", "Gaussian-process model of a hybrid's correction to the bands, 4 runs: 2 s each on 4 vCPUs (AMD EPYC), summing to 8 s.", "HSE06+SOC single point with band energies, 3 runs (10 atoms, 16 k-points, light settings): from 9.8 min (bands at 12 k-points) to 15 min (bands at 18 k-points) on 32 vCPUs (AMD EPYC), summing to 36 min.", "BoltzTraP2, band interpolation and Boltzmann transport (10 atoms, 8 bands, 310 irreducible k-points): 12 s on 4 vCPUs (AMD EPYC).", "BoltzTraP2, band interpolation and search for valleys (10 atoms, 8 bands, 310 irreducible k-points): 9 s on 4 vCPUs (AMD EPYC).", "Together these used 21 vCPU-hours."]}}